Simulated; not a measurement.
{"formula": "YTiNbO6", "space_group": "P2_1/c", "property": "orbital make-up of the electronic states", "method": {"name": "r²SCAN, with Löwdin's projections of the states", "program": "our DFT code", "known_error": "In our tests on 61 crystals, our DFT code and VASP agreed within 0.05 eV on a centre and 1 point on a share nine times in ten, but another choice of orbitals often changes a share by 10 to 60% of itself, and typically moves a centre by 0.1 eV, or by 0.3 for an early metal's d and 0.7 for a metal's p."}, "notes": ["Our DFT code projects the states on free atoms' orbitals, made orthogonal by Löwdin's method, and our own script averages over energy, so counts and shares are approximate.", "A shell's centre is the mean energy of the middle 80% of its filled states, over all its element's atoms, and its marks are the means around their 10% and 90% points. Its count includes its share of the bonds, so a formally empty shell has one too.", "What a shell has below the lowest energy that is counted, as in the 2s bands of N, O and F, is left out, so its count can be short.", "Energies are from the valence-band top, and states are counted down to −12 eV. A shell may have gaps between its marks, so its centre is a mean and needn't be a level. Weight in a distant band can pull a mark far out, and the centre too.", "The shares of the highest filled and the lowest empty state are means over any states that are degenerate with them. Those within 0.3 eV can differ, since a flatter band nearby can outweigh that state.", "The rest of the states lies in shells that aren't named, such as most elements' outer s, or in no orbital, as between the atoms. Most metals' empty p shells aren't projected on, so their neighbours' counts and shares take in part of that weight.", "The d shell of Y is wide enough to take in part of the neighbours' states, so its weight in the filled states can be too high.", "The remaining notes are on the crystal's structure and ground state.", "In a wide-gap oxide of Ti, V, Nb, Ta, Mo or W, the gap in r²SCAN is typically 0 to 15% below the measured edge of absorption, by our tests."], "structure": {"cell": {"a": 5.179, "b": 14.642, "c": 5.572, "beta": 90.56}, "sites": [["Y", "4e", 0.2441, 0.0002, 0.2366], ["Ti", "4e", 0.1861, 0.6643, 0.1893], ["Nb", "4e", 0.3214, 0.1692, 0.6829], ["O", "4e", 0.0362, 0.0926, 0.5567], ["O", "4e", 0.0841, 0.5868, 0.4122], ["O", "4e", 0.1428, 0.2401, 0.3606], ["O", "4e", 0.3592, 0.7577, 0.3663], ["O", "4e", 0.4169, 0.0852, 0.9092], ["O", "4e", 0.4638, 0.5924, 0.0668]], "relaxed_in": "r²SCAN", "starting_structure": "a calculated one from the Materials Project"}, "values": {"filled_shells": {"Y 4d": {"electrons_per_atom": 1.1, "centre_eV": -2.65, "lower_mark_eV": -4.2, "upper_mark_eV": -0.9}, "Ti 3d": {"electrons_per_atom": 1.9, "centre_eV": -2.71, "lower_mark_eV": -4.3, "upper_mark_eV": -1.0}, "Nb 4d": {"electrons_per_atom": 2.5, "centre_eV": -3.57, "lower_mark_eV": -4.6, "upper_mark_eV": -1.5}, "O 2p": {"electrons_per_atom": 4.9, "centre_eV": -2.06, "lower_mark_eV": -4.1, "upper_mark_eV": -0.5}}, "shares_within_0.3_eV_of_the_valence_band_top_percent": {"O 2p": 95, "Ti 3d": 1, "Y 4d": 1, "Nb 4d": 1, "the rest": 2}, "shares_within_0.3_eV_of_the_conduction_band_bottom_percent": {"Ti 3d": 51, "Nb 4d": 33, "O 2p": 11, "Y 4d": 2, "the rest": 3}, "shares_of_the_highest_filled_state_percent": {"O 2p": 97, "Ti 3d": 1, "Y 4d": 1, "the rest": 2}, "shares_of_the_lowest_empty_state_percent": {"Ti 3d": 53, "Nb 4d": 33, "O 2p": 10, "Y 4d": 1, "the rest": 3}}, "ground_state": {"method": "r²SCAN", "program": "our DFT code", "energy_above_hull_meV_per_atom": 7, "magnetic_order": "none"}, "run_times": {"this_property": ["Our DFT code, r²SCAN single point with density of states (36 atoms, 75 k-points, 440-point k-mesh for the density of states): 96 s on 16 vCPUs (AMD EPYC)."]}}